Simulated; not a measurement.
{"formula": "C4H8I2N4Zn", "space_group": "P2_1/c", "property": "electric field gradients and quadrupole couplings", "method": {"name": "r²SCAN+rVV10", "program": "dft", "known_error": "In our tests on 74 crystals, 83 quadrupole couplings of various elements lay typically 10% from the measured ones, and within 25% four times in five, though small ones can be far off."}, "notes": ["The gradients are for atoms at rest. Vzz is the tensor's principal value of largest size. A coupling is the size of eQVzz/h, for the isotope's tabulated quadrupole moment Q (Stone, IAEA, INDC(NDS)-0833, 2021). A site's number counts its element's sites in the structure's order.", "Spin–orbit coupling is left out, which can move the gradients at and beside I. In our tests it moved some heavy elements' by next to nothing, and Bi's in Bi₂Se₃ by over half.", "Our tests had no ²H, and no ¹⁴N in a molecule. Where water or a CH₃, NH₃ or NH₄ group turns, a measured coupling is an average, and can be far smaller.", "The remaining notes are on the crystal's structure and ground state.", "In a crystal of molecules, the gap in r²SCAN+rVV10 was typically 35 to 45% narrower than by G₀W₀ in our tests.", "With spin–orbit coupling a gap in r²SCAN+rVV10 is usually too narrow, so it needn't be nearer the real one than the gap without."], "caution": "Some of these results are doubtful; see the notes after them.", "values": {"sites": {"Zn": {"Vzz_1e21_V_per_m2": 1.12, "asymmetry": 0.64, "isotope": "67Zn", "quadrupole_coupling_size_MHz": 3.3, "highest_NQR_line_MHz": 0.926}, "C1": {"Vzz_1e21_V_per_m2": 1.67, "asymmetry": 0.31}, "C2": {"Vzz_1e21_V_per_m2": -2.47, "asymmetry": 0.46}, "C3": {"Vzz_1e21_V_per_m2": -2.43, "asymmetry": 0.44}, "C4": {"Vzz_1e21_V_per_m2": 1.68, "asymmetry": 0.16}, "N1": {"Vzz_1e21_V_per_m2": 7.19, "asymmetry": 0.38, "isotope": "14N", "quadrupole_coupling_size_MHz": 3.55, "highest_NQR_line_MHz": 3.0}, "N2": {"Vzz_1e21_V_per_m2": 7.2, "asymmetry": 0.38, "isotope": "14N", "quadrupole_coupling_size_MHz": 3.56, "highest_NQR_line_MHz": 3.01}, "N3": {"Vzz_1e21_V_per_m2": -7.2, "asymmetry": 0.58, "isotope": "14N", "quadrupole_coupling_size_MHz": 3.56, "highest_NQR_line_MHz": 3.19}, "N4": {"Vzz_1e21_V_per_m2": -12.5, "asymmetry": 0.84, "isotope": "14N", "quadrupole_coupling_size_MHz": 6.18, "highest_NQR_line_MHz": 5.93}, "H1": {"Vzz_1e21_V_per_m2": 2.77, "asymmetry": 0.05, "isotope": "2H", "quadrupole_coupling_size_MHz": 0.191, "highest_NQR_line_MHz": 0.146}, "H2": {"Vzz_1e21_V_per_m2": 2.75, "asymmetry": 0.04, "isotope": "2H", "quadrupole_coupling_size_MHz": 0.19, "highest_NQR_line_MHz": 0.144}, "H3": {"Vzz_1e21_V_per_m2": 2.73, "asymmetry": 0.05, "isotope": "2H", "quadrupole_coupling_size_MHz": 0.189, "highest_NQR_line_MHz": 0.144}, "H4": {"Vzz_1e21_V_per_m2": 2.73, "asymmetry": 0.03, "isotope": "2H", "quadrupole_coupling_size_MHz": 0.188, "highest_NQR_line_MHz": 0.143}, "H5": {"Vzz_1e21_V_per_m2": 3.33, "asymmetry": 0.17, "isotope": "2H", "quadrupole_coupling_size_MHz": 0.23, "highest_NQR_line_MHz": 0.183}, "H6": {"Vzz_1e21_V_per_m2": 3.33, "asymmetry": 0.18, "isotope": "2H", "quadrupole_coupling_size_MHz": 0.23, "highest_NQR_line_MHz": 0.183}, "H7": {"Vzz_1e21_V_per_m2": 2.75, "asymmetry": 0.06, "isotope": "2H", "quadrupole_coupling_size_MHz": 0.19, "highest_NQR_line_MHz": 0.146}, "H8": {"Vzz_1e21_V_per_m2": 2.71, "asymmetry": 0.04, "isotope": "2H", "quadrupole_coupling_size_MHz": 0.188, "highest_NQR_line_MHz": 0.143}, "I1": {"Vzz_1e21_V_per_m2": 36.9, "asymmetry": 0.08, "Vzz_axis": "towards a neighbouring Zn", "isotope": "127I", "quadrupole_coupling_size_MHz": 613, "highest_NQR_line_MHz": 184}, "I2": {"Vzz_1e21_V_per_m2": 34.1, "asymmetry": 0.18, "Vzz_axis": "towards a neighbouring Zn", "isotope": "127I", "quadrupole_coupling_size_MHz": 568, "highest_NQR_line_MHz": 169}}}, "structure": {"cell": {"a": 7.455, "b": 13.035, "c": 11.194, "beta": 102.79}, "sites": [["Zn", "4e", 0.0761, 0.0965, 0.3967], ["C", "4e", 0.2059, 0.5282, 0.3807], ["C", "4e", 0.2159, 0.027, 0.7678], ["C", "4e", 0.3186, 0.1299, 0.6422], ["C", "4e", 0.4359, 0.2039, 0.5958], ["N", "4e", 0.1193, 0.0105, 0.656], ["N", "4e", 0.1828, 0.0754, 0.5774], ["N", "4e", 0.3391, 0.1024, 0.7616], ["N", "4e", 0.4651, 0.1398, 0.8628], ["H", "4e", 0.0876, 0.5793, 0.3648], ["H", "4e", 0.1962, 0.0263, 0.953], ["H", "4e", 0.3314, 0.5732, 0.4118], ["H", "4e", 0.3532, 0.2339, 0.0467], ["H", "4e", 0.4065, 0.6185, 0.6458], ["H", "4e", 0.4583, 0.218, 0.8588], ["H", "4e", 0.461, 0.736, 0.8292], ["H", "4e", 0.5058, 0.1642, 0.533], ["I", "4e", 0.0681, 0.7247, 0.6322], ["I", "4e", 0.3333, 0.0733, 0.2791]], "relaxed_in": "r²SCAN+rVV10", "starting_structure": "a measured one from the Crystallography Open Database"}, "ground_state": {"method": "r²SCAN+rVV10", "program": "dft", "energy_above_hull_meV_per_atom": 192, "magnetic_order": "none"}, "notes_on_the_results": {"notes": ["By Löwdin's projections, I1's p orbital along the axis of Vzz holds 1.74 electrons, and the two across it 1.96 each on average; I2's p orbital along the axis of Vzz holds 1.76 electrons, and the two across it 1.95 each on average. These counts move charge from anions to cations, so they compare only between sites with like neighbours, and to about 0.03 electron. In our tests such counts followed large changes of a gradient, but not always those of about 10%.", "Where the asymmetry is near 1, Vzz's sign and axis say little.", "The remaining notes are on the crystal's structure and ground state.", "Its volume ends 5% smaller than in the measured structure from which it began. The calculation leaves out thermal and zero-point expansion.", "The ground state's band edges weren't searched for again with spin–orbit coupling, so its gap with that may be too wide."]}, "run_times": {"this_property": ["r²SCAN+rVV10 single point with electric field gradients (76 atoms, 40 k-points): 61 s on 16 vCPUs (Intel Xeon).", "r²SCAN+rVV10 single point (76 atoms, 40 k-points): 61 s on 16 vCPUs (Intel Xeon).", "Together these used 33 vCPU-minutes."]}}